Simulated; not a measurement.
{"material": "amorphous Ge₃₅Sb₁₅S₅₀", "nominal_atomic_percent": {"Ge": 35.0, "S": 50.0, "Sb": 15.0}, "how_its_cells_were_made": "A learned potential (a NEP) cooled 6 melts of about 100 atoms (starting temperature 1200 K) at 0.7 K/ps, under 0.3 GPa, and another, PET-MAD, annealed them. VASP, in r²SCAN+rVV10 without spin, then relaxed each glass's atoms and volume at 0 K. The melts were cooled under a load, which was chosen to bring six trial glasses near their measured densities. So fast a quench leaves more disorder than a real glass has, and the composition may really crystallise or unmix.", "cell": "Number 3 of 6. One cell's values scatter about the glass's.", "atoms_in_the_cell": {"Ge": 34, "S": 48, "Sb": 14}, "structure": {"method": "A learned potential's quench, last relaxed in r²SCAN+rVV10 by our DFT code.", "cubic_cell_side_angstrom": 13.5, "positions_angstrom": {"Ge": [[10.51, 0.17, 2.84], [5.06, 8.98, 4.82], [0.01, 4.41, 4.71], [10.31, 13.37, 9.05], [1.51, 3.55, 11.28], [1.0, 2.24, 7.45], [11.37, 10.77, 1.38], [6.05, 8.13, 2.71], [7.6, 12.08, 10.88], [7.05, 6.5, 12.56], [2.86, 5.38, 8.19], [6.05, 0.54, 1.74], [12.57, 10.97, 8.64], [8.17, 10.26, 4.91], [6.67, 1.54, 6.31], [2.97, 5.47, 3.07], [4.68, 9.16, 12.28], [2.95, 2.54, 0.89], [12.83, 2.63, 3.06], [2.86, 11.53, 3.53], [2.59, 11.85, 10.38], [9.99, 9.81, 6.51], [6.76, 0.25, 8.33], [9.84, 2.19, 1.53], [9.76, 7.04, 7.47], [2.02, 8.61, 9.49], [4.56, 10.94, 0.53], [6.12, 6.22, 7.22], [1.3, 1.12, 3.38], [3.57, 6.97, 12.97], [12.7, 4.87, 8.45], [5.8, 7.1, 9.46], [3.39, 1.4, 4.73], [2.06, 12.05, 6.79]], "S": [[1.89, 0.64, 1.26], [11.45, 9.27, 3.04], [1.88, 9.9, 11.44], [2.94, 0.79, 6.93], [4.19, 5.76, 10.16], [5.9, 10.47, 2.23], [11.86, 4.71, 6.22], [10.96, 5.72, 2.88], [4.87, 2.64, 1.95], [9.19, 10.79, 0.91], [7.82, 2.26, 8.24], [1.85, 3.83, 5.9], [4.53, 12.98, 4.03], [11.22, 11.51, 10.27], [5.23, 5.49, 13.36], [0.94, 12.5, 4.27], [11.67, 1.14, 4.68], [2.88, 9.71, 4.8], [5.7, 13.41, 10.22], [3.07, 7.49, 1.68], [11.0, 7.91, 5.87], [4.98, 4.22, 7.47], [10.9, 6.15, 9.12], [3.32, 2.56, 12.2], [8.71, 5.48, 0.12], [6.24, 10.49, 6.06], [7.61, 6.19, 10.42], [2.43, 3.17, 9.19], [8.26, 0.82, 4.95], [12.67, 9.95, 13.28], [6.94, 8.69, 12.84], [8.97, 8.93, 8.34], [7.84, 1.86, 0.45], [0.69, 12.58, 8.73], [5.13, 12.98, 13.33], [8.27, 12.08, 8.49], [1.59, 4.16, 1.63], [9.33, 0.35, 11.27], [11.47, 11.48, 6.72], [4.48, 7.09, 5.99], [8.18, 5.63, 6.56], [3.61, 10.5, 8.58], [11.59, 2.93, 9.57], [13.48, 8.99, 8.42], [7.99, 8.21, 4.06], [12.19, 12.81, 1.6], [0.99, 6.47, 4.09], [2.46, 10.96, 1.4]], "Sb": [[0.6, 8.25, 2.11], [9.96, 2.67, 5.67], [5.2, 3.41, 5.05], [10.01, 4.37, 11.54], [8.29, 12.08, 2.87], [5.66, 9.79, 9.86], [1.33, 6.28, 11.63], [9.09, 4.14, 3.24], [13.01, 6.19, 0.34], [7.9, 2.35, 11.5], [9.8, 7.7, 1.74], [12.93, 1.76, 11.28], [11.76, 3.23, 13.5], [11.2, 8.05, 12.63]]}}, "density": {"method": "The volume that VASP's r²SCAN+rVV10 gave after the learned potential's quench.", "known_error": "It was about 4% under the measured density in 32 chalcogenide glasses and films.", "g_per_cm3": 3.86}, "thermal_conductivity": {"method": "Calculated by the harmonic theory of Allen and Feldman, in r²SCAN+rVV10 without spin, by our plane-wave PAW DFT code. That relaxed the cell's atoms again at its volume, to 0.003 eV/Å, and found its force constants by perturbation theory, at 300 eV and Γ. They were interpolated to 4×4×4 wavevectors, with the long-ranged forces of the Born charges. A mode's diffusivity sums its couplings to the others by the heat flux, and we gave that sum's delta function a Gaussian's standard deviation of 0.55 meV, which is four spacings of the lower half of the modes. The modes have Bose–Einstein statistics, and the structure is frozen at every temperature. Anharmonicity, the long free paths of sound waves, any electrons' heat and a film's interfaces are left out.", "known_error": "It usually reads low, and it failed its check on changes. For about 35 chalcogenide glasses and films at room temperature, it gave a median of about 0.75 of the measured value, and 0.6 to 1.15 for eight in ten. Most bulk selenides read about 0.7, as did Ge₂Sb₂Te₅, the best-measured film, while one laboratory's films and two Te-rich glasses mostly read high. It followed the changes among bulk Ge–Ga–Se glasses, but among like tellurides it did worse than assuming none. Other temperatures are unchecked, and many such glasses soften or crystallise below 600 K.", "at_300_k_w_per_m_k": 0.213, "along_x_y_and_z_at_300_k_w_per_m_k": [0.214, 0.221, 0.204], "by_temperature_w_per_m_k": {"100 K": 0.176, "150 K": 0.195, "200 K": 0.205, "250 K": 0.21, "300 K": 0.213, "400 K": 0.217, "500 K": 0.218, "600 K": 0.219}}, "dielectric_response": {"method": "Perturbation theory in r²SCAN+rVV10 by our DFT code, on one shifted k-point, with the ions' part from the harmonic modes at Γ. One soft mode can dominate that part in a cell.", "known_error": "These weren't checked against measurements, and defect levels in a quenched cell's gap can inflate them. In 99 chalcogenide cells the electronic constant was a median 6% above that of a method in VASP, and the static one 9%.", "electronic_dielectric_constant": 9.37, "static_dielectric_constant": 17.5, "mean_born_charges_e": {"Ge": 2.29, "S": -2.1, "Sb": 1.62}}, "run_times": ["r²SCAN+rVV10 relaxation, perturbation theory with a field and Allen–Feldman sums in our DFT code (96 atoms): 592 s on 16 vCPUs (AMD EPYC)."]}